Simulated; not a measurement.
{"what": "One He atom of 25 eV hits bare W(100), along the normal, as an ion from a plasma would", "aimed_at": "point 3 of an evenly scattered sequence", "series": "Other records change one of the energy, the projectile, the angle, the aim and the surface.", "method": "Born–Oppenheimer dynamics on r²SCAN forces from plane-wave PAW DFT in VASP, at a cutoff of 400 eV, with the PAW files W_sv_GW and He_GW, one k-point off Γ, Gaussian smearing of 0.2 eV and no dipole correction. Our script moved the atoms by velocity Verlet, with a varying time step. The slab was relaxed in r²SCAN, to forces of 0.04 eV/Å, and starts at rest, with no thermal or zero-point motion. The He arrives as a neutral atom with 25 eV far from the surface, and stands for an ion that has been neutralised on its way in. The atoms at the slab's back are on weak springs, with friction and a mass of at least 16 daltons, so that they take up the shock as a deep solid would. Atoms over 3.6 Å to the side of the first contact have a weaker friction, which takes up what would have spread sideways, unless the projectile has touched them or they're off their sites. Spin-polarised states are tried as atoms come loose, but only for H and for those with two or more unpaired electrons when free, and not always for fast ones, which can be taken out from 1 Å beyond a bond's length. If a trial's state is lower, and the atom or group that gains the moment is loose, that gets the difference back as motion, having been pulled back by too high a state. Otherwise the difference is lost. Whatever comes clear of the slab is taken out of the cell, and its energy is corrected for the rest of its way by calculating it and the slab apart. The run ends 60 fs after the last atom had 1 eV or was on its way out, or at a limit of time or steps. It goes on for up to 510 fs after the hardest collision while a halogen, or a projectile heavier than He, is driven in and most of the energy is potential, since it may then rebound. If a bond has changed, an atom other than H is over 2 Å from its place, or the slab has gained or lost an atom, it's then relaxed with its back held, which is a sudden quench.", "surface": "The slab was cut from the bulk crystal, with 7 atomic layers. The lowest 2 are held at the bulk's places. The cell is narrower than the usual one, in which the electrons converged too slowly. That should matter little, since He of this energy hardly moves W. For this impact it was thickened by 1.6 Å of its crystal. The cell is W₆₄, over 80 Å², and 11.1 Å thick. Here only 8 atoms count as its back, and the rest are free. In r²SCAN its top layer relaxed into the c(2×2) zigzag, with its atoms 0.28 Å to either side of their ideal places.", "known_errors": "This is one trajectory, and no yield or mean. The first collision changes smoothly with the aim and the energy, but what leaves and what damage stays can change wholly with a shift of a few tenths of an Å, as a real surface's vibrations would bring. The surface is undamaged, where one under a plasma is soon disordered. The electrons stay in their ground state, so an ion's neutralisation energy and any heating of the electrons are left out. Along the part of its path that lies no more than 1 Å outside the slab, Lindhard and Scharff's formula puts the projectile's loss to them at 6.9 eV (28% of its energy), which is only a rough guide for so slow an atom. The usual cells' sizes and frictions were tested with the learned potential NEP89 and a ZBL repulsion, on 780 impacts of Ar at 25 to 75 eV on 13 surfaces, against cells of about 800 to 1,500 atoms, which for the amorphous ones were wider but no deeper. The projectile's fate was the same in 97%, and the energy that it kept differed by a mean 0.4% of the impact's. Where either cell lost an atom off its top, both lost as many in about 70%. The counts of broken bonds differed by 28% of their mean. In r²SCAN this method passed our check against measured scattering and trapping of noble gases on Pt and W, which doesn't test damage or sputtering. For Xe of 4 to 14 eV on Pt(111), the 89 of 96 trajectories that left at the measured angles lost a mean 47% of their energy, against 53% measured at 800 K (Rettner, Barker and Bethune, Phys. Rev. Lett. 67, 2183 (1991), read off a later replot). Their mean error was 11% of the loss, and 34% of its larger changes, of which 94% had the right sign. That met the mark that we had set beforehand. Of He atoms of 8, 15 and 25 eV on W(100), in a narrower cell of 64 atoms with the c(2×2) reconstruction, 0 of 32, 4 of 32, 9 of 32 weren't reflected, which a thin slab and a short run overstate, against 1%, 6%, 20% measured (van Gorkum and Kornelsen, Radiat. Eff. 52, 25 (1980)). That met the mark that we had set beforehand.", "doubts": ["Some of these results are doubtful; see the notes after them."], "depths": "Depths count down from the host's top, which is the highest atom of its own elements in the slab at rest, outside any loose molecule, and are negative above that. Bonds are judged by distance.", "first_atoms_near_the_line_of_flight_in_r²SCAN": [{"atom": "W", "depth_Å": 0.0, "off_the_line_by_Å": 1.45, "bonded_to": "9 W", "its_shortest_bond_Å": 2.49, "Bader_charge_e": -0.11}, {"atom": "W", "depth_Å": 1.5, "off_the_line_by_Å": 1.35, "bonded_to": "13 W", "its_shortest_bond_Å": 2.49, "Bader_charge_e": 0.07}, {"atom": "W", "depth_Å": 1.5, "off_the_line_by_Å": 1.82, "bonded_to": "13 W", "its_shortest_bond_Å": 2.49, "Bader_charge_e": 0.07}, {"atom": "W", "depth_Å": 3.1, "off_the_line_by_Å": 1.28, "bonded_to": "14 W", "its_shortest_bond_Å": 2.71, "Bader_charge_e": 0.02}], "outcome_in_r²SCAN": "The He hasn't left by the end, when it's 3.1 Å beneath the host's top, with 0.6 eV of kinetic energy. Once relaxed it lies 3.0 Å beneath the host's top, 1.83 Å from the nearest W. Nothing leaves within 409 fs. Once relaxed, the slab's remaining atoms are within 0.4 Å of their places, and no bond between them is broken or new.", "the_trajectory_in_r²SCAN": {"fs": 409, "steps": 400, "the_projectile's_greatest_depth_Å": 5.95, "its_closest_approaches_Å": {"W": 1.07}, "greatest_kinetic_energy_of_one_of_the_slab's_atoms_eV": {"W": {"in_the_trajectory": 3.5, "from_a_head-on_collision_of_two_free_atoms": 2.09}}, "where_the_energy_is_at_the_end_eV": {"the_motion_of_all_that_left": 0.0, "the_motion_of_all_that_stayed": 5.8, "potential_energy": 13.94, "taken_up_by_friction": 5.81, "lost_by_the_total's_error": -0.54}, "some_steps": {"columns": ["fs", "the projectile's depth, Å", "its kinetic energy, eV", "its nearest atom, Å", "the slab's kinetic energy, eV", "the potential energy, eV"], "rows": [[0.4, -3.17, 24.96, "W 3.49", 0.0, 0.04], [2.2, -2.52, 24.86, "W 2.91", 0.0, 0.14], [4.1, -1.87, 24.6, "W 2.37", 0.0, 0.4], [6.0, -1.22, 24.0, "W 1.89", 0.0, 1.0], [8.0, -0.57, 22.13, "W 1.56", 0.0, 2.89], [10.0, 0.07, 19.82, "W 1.51", 0.02, 5.19], [12.1, 0.71, 18.32, "W 1.54", 0.05, 6.64], [14.4, 1.33, 16.4, "W 1.39", 0.11, 8.52], [25.6, 4.12, 4.95, "W 1.07", 0.9, 19.35], [56.6, 4.4, 8.91, "W 1.34", 3.8, 12.57], [134.8, 5.22, 3.77, "W 1.84", 8.28, 12.86], [258.9, 5.07, 2.18, "W 1.46", 6.51, 13.36], [409.5, 3.05, 0.6, "W 1.80", 5.2, 13.94]]}}, "the_hardest_collision": {"about": "The step with the greatest force on the projectile, before anything had left. Its potential energy counts from the slab at rest and the projectile far away, and is a single point in each method on r²SCAN's structures. ", "fs": 25.6, "depth_Å": 4.12, "nearest_atom": "W", "distance_Å": 1.07, "r²SCAN_force_eV_per_Å": 68.8, "the_projectile's_kinetic_energy_eV": 4.95, "potential_energy_eV": {"r²SCAN": 19.35, "r²SCAN+rVV10": 19.3, "PBEsol": 18.76, "RPBE": 19.8}, "the_methods'_spread": "1.04 eV, which is 4% of the impact's energy"}, "afterwards": {"about": "The slab was relaxed in r²SCAN to forces of 0.06 eV/Å, which can leave a few tenths of an eV of strain. The lasting energy is that of this slab over the untouched slab's and the free projectile's. The other methods' are single points on r²SCAN's structures. One k-point couples the damage to its periodic images, so each method's value includes +0.07 eV, by which a shifted 2×2 mesh changes r²SCAN's on the same structures.", "lasting_energy_eV (negative is downhill)": {"r²SCAN": 6.04, "r²SCAN+rVV10": 6.02, "PBEsol": 5.69, "RPBE": 6.22}, "methods_on_its_sign": "they agree", "the_projectile's_place": "1.06 -4.58 -3.00"}, "starting_structure": {"about": "36 atoms at and beneath the first contact, relaxed in r²SCAN. All places are in Cartesian Å, with x and y from the aim, and z from the host's top. The line of flight crosses x = y = 0 at z = 2.00.", "cell": [[0.0, 8.942, 0.0], [-8.942, -4.471, 0.0], [0.0, 0.0, 25.1]], "atoms": ["W -1.05 -0.99 0.00", "W 1.16 1.80 0.00", "W 1.16 -2.67 0.00", "W 3.42 -0.99 0.00", "W -1.05 3.48 0.00", "W -3.31 1.80 0.00", "W -3.31 -2.67 0.00", "W 3.42 3.48 0.00", "W 1.17 -0.68 -1.50", "W -1.06 1.48 -1.50", "W -1.06 -2.99 -1.50", "W -3.30 -0.67 -1.50", "W 3.41 1.48 -1.50", "W 1.17 3.80 -1.50", "W 3.41 -2.99 -1.50", "W -3.30 3.80 -1.50", "W -1.06 -0.73 -3.10", "W 1.17 1.54 -3.10", "W 1.17 -2.93 -3.10", "W 3.41 -0.73 -3.10", "W -3.30 1.54 -3.10", "W -1.06 3.74 -3.10", "W -3.30 -2.93 -3.10", "W 3.41 3.75 -3.10", "W 1.18 -0.71 -4.66", "W -1.06 1.52 -4.66", "W -1.06 -2.95 -4.66", "W -3.29 -0.71 -4.66", "W 3.42 1.53 -4.66", "W 1.18 3.76 -4.66", "W 3.42 -2.94 -4.66", "W -3.29 3.76 -4.66", "W -1.05 -0.71 -6.27", "W 1.18 1.53 -6.27", "W 1.18 -2.94 -6.27", "W 3.42 -0.71 -6.27"]}, "notes_on_the_results": {"doubts": ["The total energy rose by up to 0.61 eV (2% of the impact's energy).", "The run reached its limit of steps at 409 fs, so more might yet have happened."]}, "run_times": ["r²SCAN relaxation in VASP, 3 runs (64 atoms): 2,251 to 3,655 s each on 32 vCPUs (AMD EPYC).", "single points of a free atom or molecule in VASP, in several spin states (r²SCAN) (1 atoms): 33 s on 16 vCPUs (AMD EPYC).", "a leg of a r²SCAN trajectory in VASP, 3 runs (65 atoms): 5,519 to 12,084 s each on 32 vCPUs (AMD EPYC, Intel Xeon).", "single points in VASP (r²SCAN, r²SCAN+rVV10, PBEsol, RPBE), 3 runs (64 to 65 atoms): 513 to 1,578 s each on 32 vCPUs (Intel Xeon).", "single points of a free atom or molecule in VASP, in several spin states (r²SCAN, r²SCAN+rVV10, PBEsol, RPBE) (1 atoms): 79 s on 16 vCPUs (AMD EPYC).", "r²SCAN relaxation in VASP, after an impact (65 atoms): 1,539 s on 32 vCPUs (Intel Xeon).", "single point in VASP (r²SCAN), 2 runs (64 to 65 atoms): 1,323 to 1,420 s each on 32 vCPUs (Intel Xeon).", "r²SCAN single point in VASP, with Bader's charges by critic2 (64 atoms): 726 s on 32 vCPUs (Intel Xeon)."]}